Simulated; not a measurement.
{"formula": "Gd3RuO7", "space_group": "Cmcm", "property": "altermagnetism and spin splitting", "method": {"name": "r²SCAN", "program": "dft", "known_error": "Its classing of a given order agreed with a second analysis for all 137 antiferromagnets in our tests, so it is as sure as the calculated order and structure."}, "notes": ["The remaining notes are on the crystal's structure and ground state.", "r²SCAN can choose the wrong magnetic order, or give one to a crystal that really has none."], "caution": "The crystal's structure or ground state is in some doubt; see the notes after the results.", "structure": {"cell": {"a": 10.631, "b": 7.301, "c": 7.422}, "sites": [["Gd", "4a", 0, 0, 0], ["Gd", "8g", 0.2235, 0.3006, 0.25], ["Ru", "4b", 0, 0.5, 0], ["O", "4c", 0, 0.4148, 0.25], ["O", "8g", 0.1322, 0.0249, 0.25], ["O", "16h", 0.1269, 0.3123, 0.5387]], "relaxed_in": "r²SCAN", "starting_structure": "a calculated one from the Materials Project"}, "values": {"is_altermagnet": false, "largest_spin_moment_within_a_sphere_μB": 6.88, "best_other_order_less_best_altermagnet_meV_per_magnetic_atom": -1.4}, "ground_state": {"method": "r²SCAN", "program": "dft", "energy_above_hull_meV_per_atom": 0, "magnetic_order": "antiferromagnetic"}, "notes_on_the_results": {"notes": ["In the calculated order, Ru spins are parallel out to 3.71 Å, and opposed in all of the Ru–Ru pairs at 6.45 Å and in none at 7.30 Å. In the calculated order, Gd spins are opposed in all of the Gd2–Gd2 pairs at 3.69 Å and in none of the Gd1–Gd1 pairs at 3.71 Å. An element's sites are numbered as they come in the structure. The real crystal's pattern can be another.", "It isn't an altermagnet, since a translation takes one spin's atoms to the other's, which makes the two spins' bands the same at every k-point. Of the orders that were searched, the best altermagnet lies 1.4 meV per magnetic atom higher. That compares the best order of each sort on the structure and k-points of the search's rougher runs, and so leaves out what each gains by relaxing.", "The remaining notes are on the crystal's structure and ground state.", "Without a U, the gap in r²SCAN of a compound with moments on an open d shell can be several times too narrow.", "The ground state leaves out spin–orbit coupling, which is strong on Ru, and can change or remove the moments, and with them the order and any gap."]}}